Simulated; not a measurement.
{"formula": "HfPSe", "space_group": "P4/nmm", "property": "band gap", "method": {"name": "HSE06, without phonons or spin–orbit coupling", "program": "dft", "known_error": "In our tests HSE06 closed several narrow gaps, of up to 0.3 eV, and an optical one of 0.75 eV. A zero can also be false where the real crystal has a lower symmetry."}, "notes": ["The calculation keeps the crystal's symmetry, so it could miss a gap that needs orbitals or charges to order, or atoms to pair."], "values": {"band_gap_eV": 0.0}, "structure": {"origin_choice": 2, "cell": {"a": 3.554, "c": 9.172}, "sites": [["Hf", "2c", 0.25, 0.25, 0.2116], ["P", "2a", 0.75, 0.25, 0], ["Se", "2c", 0.25, 0.25, 0.6565]], "relaxed_in": "r²SCAN+rVV10", "starting_structure": "a calculated one from the Alexandria database"}, "ground_state": {"method": "r²SCAN+rVV10", "program": "dft", "energy_above_hull_meV_per_atom": 79, "band_gap_eV": 0.0, "band_gap_with_spin_orbit_eV": 0.0, "magnetic_order": "none"}, "run_times": {"this_property": ["HSE06 single point with band energies (6 atoms, 128 k-points, bands at 5 k-points): 12 s on 16 vCPUs (AMD EPYC)."]}}